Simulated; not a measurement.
{"formula": "CaRhPdSn2", "space_group": "P4/nmm", "property": "optical response and colour of a metal", "method": {"name": "r²SCAN", "program": "dft", "known_error": "In our tests on 21 metals, its reflectance near 633 nm missed the measured one by 4 percentage points in the median, but by 19 to 28 in copper, TiN and AuAl₂, and in an earlier test by 38 in VN."}, "notes": ["The spectrum is that of independent particles, without local fields or spin–orbit coupling. The free electrons' damping isn't calculated, but taken as 0.1 eV. The transitions between bands are smeared by 0.1 eV, and their lifetimes, which would smooth peaks and dips, are left out.", "A reflectance is a flat surface's at normal incidence, and the colour is that of its mirror reflection in daylight. They and ε are means over polarisations. The film is free-standing and has that mean ε, and the sunlight is AM1.5G. The sphere is far smaller than the wavelength, and a value for a range is a mean over photon energy.", "The lowest plasmon is taken as the first energy at which ε₁ rises through zero with an ε₂ under 2, or under 5 if that zero is sharp. The strongest peak of energy loss can lie far higher. Over 8 eV ε₁ often grazes zero, so the plasmon can be many eV wide, and another zero could have counted. Its energy hasn't been tested against measurement."], "values": {"unscreened_plasma_energy_of_free_electrons_eV": 4.41, "least_unscreened_plasma_energy_over_polarisations_eV": 3.4, "polarisation_of_plasmon_and_onset": "across c", "lowest_plasmon_eV": 12.42, "interband_onset_eV": null, "reflectance_percent": {"450 nm": 48, "550 nm": 64, "633 nm": 63, "650 nm": 63}, "permittivity_at_633_nm": {"ε1": -8.9, "ε2": 16}, "interband_ε2": {"0.5 eV": 21, "0.75 eV": 43, "1 eV": 41, "1.25 eV": 35, "1.5 eV": 26, "2 eV": 15, "3 eV": 6.6, "5 eV": 6.3}, "plasmonic_quality_−ε1/ε2_at_633_nm": 0.55, "colour_CIELAB": {"L*": 83, "a*": -3, "b*": 13, "C*": 13}, "sunlight_absorbed_by_an_opaque_piece_percent": 38, "daylight_through_a_10_nm_film_percent": 34, "width_of_hyperbolic_range_eV": 0.0, "absorption_of_a_small_sphere_in_water_um2_per_um3": {"400 to 700 nm": 27, "700 to 1350 nm": 4.7}, "mean_interband_ε2_from_800_to_2500_nm": 35}, "structure": {"origin_choice": 2, "cell": {"a": 4.397, "c": 11.22}, "sites": [["Ca", "2c", 0.25, 0.25, 0.2412], ["Rh", "2a", 0.75, 0.25, 0], ["Pd", "2c", 0.25, 0.25, 0.6411], ["Sn", "2b", 0.75, 0.25, 0.5], ["Sn", "2c", 0.25, 0.25, 0.8756]], "relaxed_in": "r²SCAN", "starting_structure": "a calculated one from the Open Quantum Materials Database"}, "ground_state": {"method": "r²SCAN", "program": "dft", "energy_above_hull_meV_per_atom": 10, "magnetic_order": "none"}, "notes_on_the_results": {"notes": ["The free electrons' plasma energy is 4.41 eV (4.8 across c and 3.4 along c). The plasmon is given for light polarised across c, where the crystal conducts best. That polarisation's ε₁ first rises through zero at 3.94 eV, but with an ε₂ of 5.7 that is too damped to count as a plasmon. The lowest zero that is sharp, or has little loss, is the plasmon at 12.42 eV.", "Up to 8 eV, the mean ε₂ of the transitions between bands has local peaks of 45 at 0.9 eV and 8.0 at 3.7 eV. For light polarised across c, the ε₂ of the transitions between bands is already over 1 at 0.3 eV, the lowest energy that is looked at, so no onset is given. A clear window, in which it stays under 1 just above the plasmon, is looked for only where the plasmon lies under 5 eV.", "At 633 nm, depending on the polarisation, it reflects 65% across c and 61% along c, a contrast of 4 points.", "Between 0.5 and 5 eV, a small sphere of it in water absorbs with its most prominent peak at 3.20 eV, where its cross-section for each volume is 47 μm² per μm³ and ε is −2.0 + 5.8i for the polarisation that absorbs most. By 5 eV that cross-section has risen further, to 67. The sphere's plasmon needs ε₁ near −3.5 and a small ε₂.", "From 2.93 eV to 3.93 eV, ε₁ is negative for one polarisation and positive for another, and that is the widest of several such stretches. But to count as hyperbolic it has to be larger in size than ε₂ in both, and no such range is 0.05 eV wide. Within that stretch it comes nearest at 3.20 eV, where ε is −2.0 + 5.8i across c and 2.2 + 6.3i along c."]}, "run_times": {"this_property": ["r²SCAN single point with independent-particle optics (10 atoms, 294 k-points, 147-point k-mesh for the optics, 168 bands, k·p interpolation between the k-points): 99 s on 4 vCPUs (AMD EPYC)."]}}